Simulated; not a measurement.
{"formula": "Fe3Ni2Pd", "space_group": "Cmmm", "property": "surface energy and work function", "of": {"face": "(0 1 0)", "terminations": ["FeNi, with FeNi at 1.70 Å beneath it as cut", "FePd, with FeNi at 1.85 Å beneath it as cut"]}, "method": {"name": "r²SCAN on a slab", "program": "dft", "known_error": "In our r²SCAN tests on four faces of Fe and Ni, work functions were 0.25 to 1.0 eV too low, and Fe's mean surface energy matched measurement; other magnets' are untested."}, "notes": ["The slab was started in the crystal's magnetic order, and no other was tried at the face.", "The surface stress is rough: in our test on one face of a metal, it went from 0.8 to 1.9 N/m with the mesh and the thickness.", "The moments are sizes, for each element's outermost atoms, however deep those lie. Each is within a sphere whose radius is about 0.4 of its atom's shortest bond, so a change in that bond at the face changes the value by that alone.", "The cut breaks 15.0 Fe–Fe (2.61 Å), 15.0 Fe–Ni (2.59 Å), 15.0 Fe–Pd (2.61 Å) and 15.0 Ni–Pd (2.59 Å) bonds per nm², for the two new faces together.", "The slab's two sides differ, so its energy and stress are their means, and any pair of numbers is in the order of the terminations.", "The slab is bare and stoichiometric. A learned potential (PET-OMat) chose its cut and starting positions, from which r²SCAN relaxed it, with its middle held. A reconstruction may have been missed, and no other thickness was tried.", "The remaining notes are on the crystal's structure and ground state.", "r²SCAN puts the magnetic metals Cr, Fe and Co too low in energy beside many of their compounds, so one that has been made can seem unstable, most of all where that element is among its competing phases.", "r²SCAN can give a metal moments that are too large, or that the real one lacks, and can choose the wrong order."], "values": {"mean_surface_energy_J_per_m2": 2.21, "work_function_eV": [4.4, 4.58], "mean_tensile_surface_stress_averaged_over_directions_N_per_m": 1.7, "outer_atoms_move_out_from_slab_middle_A": [{"Ni": -0.07, "Fe": -0.03}, {"Fe": -0.2, "Pd": 0.05}], "moment_within_spheres_of_topmost_atoms_μB": [{"Ni": 0.79, "Fe": 3.2, "Pd": 0.34}, {"Ni": 0.84, "Fe": 3.24, "Pd": 0.33}], "their_moment_within_spheres_in_the_crystal_μB": [{"Ni": 0.79, "Fe": 3.01, "Pd": 0.34}, {"Ni": 0.79, "Fe": 3.12, "Pd": 0.34}]}, "structure": {"cell": {"a": 3.652, "b": 10.821, "c": 3.652}, "sites": [["Fe", "2a", 0, 0, 0], ["Fe", "4i", 0, 0.3276, 0], ["Ni", "4j", 0, 0.1703, 0.5], ["Pd", "2c", 0.5, 0, 0.5]], "relaxed_in": "r²SCAN", "starting_structure": "a calculated one from the Alexandria database", "slab": {"atoms": 12, "thickness_A": 10.8, "surface_cell": {"a": 3.65, "b": 3.65, "gamma": 90.0}}}, "ground_state": {"method": "r²SCAN", "program": "dft", "energy_above_hull_meV_per_atom": 25, "magnetic_order": "ferromagnetic"}, "run_times": {"this_property": ["The learned potential PET-OMat, first guess at the structure, which DFT may not use (6 atoms): 10 s on 4 vCPUs (AMD EPYC).", "The learned potential PET-OMat, screening and relaxations of candidate slabs, 3 runs (at most 96 atoms): from 35 s (1 face) to 3.1 min (13 faces) on 16 vCPUs, summing to 4.3 min.", "r²SCAN relaxation in a fixed cell, 3 runs (spin-polarised, cell with vacuum): from 19 s (12 atoms, 100 k-points, 4 steps) to 3.0 min (30 atoms, 42 k-points, 5 steps) on 16 vCPUs, summing to 4.7 min.", "r²SCAN single point, 6 runs (spin-polarised): from 42 s (6 atoms, 2,700 k-points) to 2.4 min (30 atoms, 88 k-points, cell with vacuum) on 16 vCPUs (Intel Xeon), summing to 8.2 min.", "Together these used 4.6 vCPU-hours.", "These runs were for 3 cuts of its faces together."]}}